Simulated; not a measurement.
{"formula": "ThPtSi", "space_group": "I4_1md", "property": "plasma frequency and Fermi velocity", "method": {"name": "r²SCAN", "program": "The DFT code and BoltzTraP2 26.3.1", "known_error": "In our tests on 28 metals, its plasma frequencies missed the measured ones by 13% in the median and were mostly too high, most of all in the magnets Fe and FeSn, at 1.7 and 2.6 times the measured."}, "notes": ["BoltzTraP2 interpolated the bands from 161 irreducible k-points. The sums over the Fermi surface are at 300 K, without spin–orbit coupling. The plasma frequency is Drude's, unscreened. All electrons are taken to have one mean free path λ, which isn't calculated. Correlations that make electrons heavier are left out."], "values": {"plasma_frequency_eV": 3.04, "rms_fermi_velocity_1e5_m_per_s": 3.21, "resistivity_times_mean_free_path_1e-16_ohm_m2": 18.6, "lowest_plasma_frequency_eV": 2.19, "highest_plasma_frequency_eV": 3.38, "resistivity_times_mean_free_path_along_best_axis_1e-16_ohm_m2": 15.6, "resistivity_times_mean_free_path_along_worst_axis_1e-16_ohm_m2": 30.1}, "structure": {"cell": {"a": 4.172, "c": 14.723}, "sites": [["Th", "4a", 0, 0, 0], ["Pt", "4a", 0, 0, 0.414], ["Si", "4a", 0, 0, 0.5808]], "relaxed_in": "r²SCAN", "starting_structure": "a calculated one from the Materials Project"}, "ground_state": {"method": "r²SCAN", "program": "dft", "energy_above_hull_meV_per_atom": 0, "magnetic_order": "none"}, "notes_on_the_results": {"notes": ["The plasma frequency is 3.38 eV in the ab plane and 2.19 along c, with a root mean square of 3.04. On their own k-mesh, these sums have 0.73 states per eV and atom at the Fermi level.", "The resistivity times λ is 15.6 × 10⁻¹⁶ Ω m² in the ab plane and 30.1 along c, with a harmonic mean of 18.6."]}, "run_times": {"this_property": ["r²SCAN single point with band energies, 2 runs (6 atoms, 400 k-points): 10 s (bands at 65 k-points) and 13 s (bands at 161 k-points) on 4 vCPUs (AMD EPYC).", "r²SCAN single point with band energies (6 atoms, 400 k-points, bands at 320 k-points): 9 s on 16 vCPUs (AMD EPYC).", "BoltzTraP2, band interpolation and Boltzmann transport, 2 runs (6 atoms, 5 bands): 2 s (65 irreducible k-points) and 3 s (161 irreducible k-points) on 4 vCPUs (AMD EPYC).", "Together these used 4.3 vCPU-minutes."]}}